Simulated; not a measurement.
{"formula": "Ca4Al6O13", "space_group": "I-43m", "property": "surface energy and band edges", "of": {"face": "(1 0 0)", "terminations": ["2 O, with Al4O at 0.79 Å beneath it as cut", "4 O, with 2 Ca at 0.12 Å beneath it as cut"]}, "method": {"name": "r²SCAN on a slab", "program": "dft"}, "notes": ["The slab's two sides differ, so its energy and stress are their means, and any pair of numbers is in the order of the terminations.", "The slab is bare and stoichiometric. A learned potential (PET-OMat) chose its cut.", "The remaining notes are on the crystal's structure and ground state.", "The gap in r²SCAN is typically 20 to 30% too narrow, by our tests."], "caution": "Some of these results are doubtful; see the notes after them.", "structure": {"cell": {"a": 8.794}, "sites": [["Ca", "8c", 0.1538, 0.1538, 0.1538], ["Al", "12d", 0.25, 0.5, 0], ["O", "2a", 0, 0, 0], ["O", "24g", 0.1396, 0.1396, 0.41]], "relaxed_in": "r²SCAN", "starting_structure": "a calculated one from the Materials Project", "slab": {"atoms": 115, "thickness_A": 22.0, "surface_cell": {"a": 8.79, "b": 8.79, "gamma": 90.0}}}, "values": {"mean_surface_energy_J_per_m2": null, "ionisation_energy_eV": null, "electron_affinity_eV": null}, "ground_state": {"method": "r²SCAN", "program": "dft", "energy_above_hull_meV_per_atom": 38, "magnetic_order": "none"}, "notes_on_the_results": {"notes": ["As cut, the slab has an electric field inside, from a polar cut or from charge that passes between its sides, and it wasn't relaxed. Another termination of this face needn't have one. Such a field tilts a slab's levels, and makes its energy depend on its thickness. So its figures are unreliable, and none is given as a value.", "The cut breaks 5.2 Al–O (1.75 Å) and 5.2 Ca–O (2.26 to 2.34 Å) bonds per nm², for the two new faces together.", "The remaining notes are on the crystal's structure and ground state.", "Learned potentials relaxed some other structures of this formula and put them higher, and DFT didn't calculate them, so one may still be lower."], "on_the_method": {"known_error": "None applies, since it gives no value."}}, "run_times": {"this_property": ["The learned potential PET-OMat, first guess at the structure, which DFT may not use (23 atoms): 9 s on 4 vCPUs (AMD EPYC).", "The learned potential PET-OMat, screening and relaxations of candidate slabs, 6 runs: from 1.8 min (at most 128 atoms, 1 face) to 5.8 min (at most 128 atoms, 7 faces) on 16 vCPUs (AMD EPYC), summing to 22 min.", "r²SCAN single point, 19 runs: from 13 s (23 atoms, 66 k-points) to 35 min (184 atoms, 6 k-points, cell with vacuum) on 16 vCPUs, summing to 1.8 h.", "r²SCAN single point (184 atoms, 24 k-points, cell with vacuum): 56 min on 32 vCPUs (Intel Xeon).", "r²SCAN single point, 4 runs (23 atoms): from 7 s (54 k-points) to 19 s (42 k-points) on 4 vCPUs, summing to 51 s.", "r²SCAN relaxation in a fixed cell, 2 runs (4 k-points, cell with vacuum): 6.9 min (69 atoms, 22 steps) and 10 min (115 atoms, 9 steps) on 16 vCPUs.", "r²SCAN single point with band energies (115 atoms, 9 k-points, bands at 16 k-points, cell with vacuum): 14 min on 16 vCPUs (Intel Xeon).", "r²SCAN single point with band energies (23 atoms, 3×3×3 k-mesh, bands at 1 k-point): 7 s on 4 vCPUs (AMD EPYC).", "HSE06 single point with band energies (23 atoms, 3×3×3 k-mesh, bands at 1 k-point): 33 s on 16 vCPUs (AMD EPYC).", "Together these used 73 vCPU-hours.", "These runs were for 7 cuts of its faces together."]}}